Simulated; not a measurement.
{"molecule": "CuCp", "what": "The cross section and rate for the ionisation of (cyclopentadienyl)copper by electrons, with its polarisability, in the gas", "formula": "C5H5Cu", "ligands": {"Cp": "cyclopentadienyl"}, "about": "Each species is calculated as one molecule in vacuum, in its lowest form found. Molecules are chosen to fill series, and some have never been made.", "series": ["The ions of MCp, in the gas", "The ions of CuX, in the gas"], "method": {"structure": "The lowest form found of the neutral, a singlet, from starts that the learned potential OrbMol-v2 proposed. It was relaxed in ωB97X-D3(BJ), in PySCF.", "cross_section": "The binary-encounter-Bethe (BEB) model of Kim and Rudd (Phys. Rev. A 50, 3954), a formula with no fitted constant, on the binding and kinetic energies of Hartree–Fock orbitals from PySCF 2.15.1. Those are in def2-TZVP. The level with the largest share (96%) of the orbital that ωB97X-D3(BJ)'s ion lacks is moved to ωB97M-V's vertical ionisation energy, as is any that lies above that, and the others keep Hartree–Fock's energies, which are often too deep. The rates depend strongly on those levels, so they're rougher than the peak. It's the total over all the ions that a collision gives, but leaves out excitation followed by autoionisation. Orbitals of like energies are listed together. Atoms beyond Ne have that basis uncontracted, and SBKJC core potentials, after Huo and Kim (Chem. Phys. Lett. 319, 576). Ionisation from those cores is left out.", "on_G₀W₀'s_levels": "The same sum, on ωB97X-D3(BJ)'s orbitals in that basis, with their binding energies from PySCF's G₀W₀ (density-fitted, by analytic continuation), and with no level moved. Each estimates a band of the photoelectron spectrum, without spin–orbit coupling, though beyond about 20 eV a real band often breaks up into satellites. Levels that DFT puts deeper than 40 eV only keep DFT's energies, and are marked so. A level's make-up is Löwdin's, in the free atoms' orbitals.", "dipole_and_polarisability": "ωB97M-V without its VV10 term, in PySCF, with all electrons in x2c-TZVPPall and diffuse functions. The polarisability is the electronic part alone, from the dipole in small static fields."}, "checks_against_measurements": ["On 1 measured peak cross section of a transition metal's compound, BEB on Hartree–Fock's levels is off by 0.30 Å² (2.0%), but that is too few to judge. BEB on G₀W₀'s levels is off by 9.7%.", "The rates, and the cross sections away from the peak, aren't checked.", "On 23 measured first photoelectron bands of transition metals' compounds (mostly closed shells), G₀W₀ is off by a mean of 0.25 eV (2.6%) and at most 0.7 eV, which passes the limit of 5% that was set beforehand. Their deeper levels aren't checked.", "On 16 measured polarisabilities (of hydrides, halides, three metallocenes and OsO4), ωB97M-V is off by a mean of 0.31 Å³ (3.6%), which passes the limit of 6% that was set beforehand, as do its trends. It had no case like this one, so this counts as unchecked."], "vertical_ionisation_energy_eV": {"ωB97M-V": 7.67, "PBE0-D3(BJ)": 7.57, "r²SCAN-D4": 7.44, "B2GP-PLYP-D3(BJ)": 7.71, "CCSD(T)": 7.77}, "Hartree–Fock_orbitals_[binding_eV,kinetic_eV,electrons]": [[7.7, 44.6, 4, "moved to the ionisation energy"], [13.2, 200.5, 6], [13.4, 178.4, 4], [13.9, 89.7, 4], [14.3, 65.8, 2], [15.0, 94.3, 4], [18.8, 30.1, 2], [19.6, 36.5, 4], [25.6, 41.7, 4], [31.3, 38.1, 2], [92.1, 137.1, 6], [140.7, 71.9, 2], [305.0, 435.9, 10]], "BEB_cross_section_Å²": {"8 eV": 0.126, "10 eV": 0.941, "12 eV": 1.68, "15 eV": 2.82, "20 eV": 5.09, "30 eV": 8.71, "50 eV": 12.2, "70 eV": 13.2, "100 eV": 13.3, "200 eV": 11.4, "500 eV": 7.28, "1000 eV": 4.61}, "its_peak": {"eV": 86, "Å²": 13.4}, "BEB_rate_coefficient_for_Maxwellian_electrons_m³_per_s": {"kT = 2 eV": {"value": 9.4e-16, "with_the_methods'_highest_and_lowest_ionisation_energies": [8.8e-16, 1.1e-15]}, "kT = 3 eV": {"value": 4.9e-15, "with_the_methods'_highest_and_lowest_ionisation_energies": [4.6e-15, 5.4e-15]}, "kT = 5 eV": {"value": 2.3e-14, "with_the_methods'_highest_and_lowest_ionisation_energies": [2.2e-14, 2.4e-14]}, "kT = 10 eV": {"value": 9.6e-14, "with_the_methods'_highest_and_lowest_ionisation_energies": [9.5e-14, 1e-13]}}, "on_G₀W₀'s_levels": {"G₀W₀_levels_[binding_eV,kinetic_eV,electrons,make-up]": [[7.6, 79.4, 4, "80% C 2p"], [10.0, 249.4, 6, "97% Cu 3d"], [10.5, 194.5, 4, "73% Cu 3d, 24% C 2p"], [12.7, 39.2, 4, "78% C 2p"], [13.0, 27.7, 2, "90% C 2p"], [13.5, 47.8, 4, "65% C 2p, 25% H 1s"], [17.2, 28.4, 2, "56% C 2p, 29% H 1s"], [17.6, 37.0, 4, "48% C 2p, 25% C 2s"], [22.0, 42.3, 4, "55% C 2s, 29% C 2p"], [26.5, 38.6, 2, "63% C 2s, 25% C 2p"], [78.7, 136.8, 6, "100% Cu 3p", "DFT's"], [122.5, 71.8, 2, "99% Cu 3s", "DFT's"], [279.2, 435.4, 10, "99% C 1s", "DFT's"]], "BEB_cross_section_Å²": {"8 eV": 0.0925, "10 eV": 0.626, "12 eV": 1.38, "15 eV": 3.03, "20 eV": 6.07, "30 eV": 10.7, "50 eV": 14.7, "70 eV": 15.8, "100 eV": 15.8, "200 eV": 13.4, "500 eV": 8.52, "1000 eV": 5.39}, "its_peak": {"eV": 84, "Å²": 16.0}, "BEB_rate_coefficient_for_Maxwellian_electrons_m³_per_s": {"kT = 2 eV": 8e-16, "kT = 3 eV": 4.7e-15, "kT = 5 eV": 2.4e-14, "kT = 10 eV": 1.1e-13}, "agreement": "Its first level, at 7.62 eV, is 1% below ωB97M-V's vertical ionisation energy without its spin–orbit shift. Its peak is 19% above that on Hartree–Fock's levels, and its rate at kT = 3 eV is 4% below theirs."}, "in_ωB97M-V": {"dipole_moment_D": 2.46, "mean_polarisability_Å³": 11.3}, "atoms_in_ωB97X-D3(BJ)_Å": "Cu 0.000 0.000 0.000; C 1.971 -0.148 0.946; C 1.079 -1.054 1.590; C 0.639 -2.002 0.621; C 1.260 -1.682 -0.621; C 2.083 -0.537 -0.420; H 2.506 0.661 1.422; H 0.820 -1.053 2.639; H -0.012 -2.844 0.806; H 1.162 -2.240 -1.542; H 2.718 -0.073 -1.161", "run_times": ["ωB97X-D3(BJ) relaxations of a neutral species, with its vibrations, and its single points in four functionals and with spin–orbit coupling, and its ions at that structure, its Hartree–Fock orbitals and its dipole in small fields, in PySCF (11 atoms): 721 s on 8 vCPUs (AMD EPYC).", "ωB97X-D3(BJ) single points of a neutral and its cation, with the neutral's Hartree–Fock orbitals and G0W0 levels, in PySCF (11 atoms): 131 s on 4 vCPUs (Intel Xeon)."]}